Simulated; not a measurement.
{"formula": "Os2Si3", "space_group": "Pbcn", "property": "point defect", "of": {"defect": "Al on Si's site", "site": ["Si", "8d", 0.1804, 0.0636, 0.5895]}, "method": {"name": "HSE06 supercell at one k-point, with the atoms held where r²SCAN left them after a search in PBEsol, and corrected for its size", "program": "VASP 6.6.1, with our DFT code for the band gap and the permittivities, and pydefect 0.10.1 for the correction"}, "notes": ["This method can miss carriers that trap themselves on low-spin Co in its oxides, so it may miss one on Os here, and a shallow level may in truth be deep.", "Only the nearest neighbours are listed, so longer bonds may be left out.", "A shallow level's depth isn't the hybrid's own, since the model takes its mass and permittivity from the study in r²SCAN.", "The remaining notes are on the crystal's structure and ground state.", "In an intermetallic compound, boride, carbide or silicide of a transition metal, the gap in r²SCAN can be too wide as well as too narrow."], "caution": "Some of these results are doubtful; see the notes after them.", "structure": {"cell": {"a": 11.188, "b": 8.963, "c": 5.591}, "sites": [["Os", "4c", 0, 0.0374, 0.25], ["Os", "4c", 0, 0.577, 0.25], ["Os", "8d", 0.2449, 0.1871, 0.2377], ["Si", "8d", 0.0742, 0.2048, 0.9427], ["Si", "8d", 0.1324, 0.3965, 0.397], ["Si", "8d", 0.1804, 0.0636, 0.5895]], "relaxed_in": "r²SCAN", "starting_structure": "a calculated one from the Materials Project"}, "values": {"host_band_gap_eV": 1.42, "stable_charges": [0, -1], "transition_levels": [{"charges": "0/-1", "above_valence_band_eV": 0.0, "below_conduction_band_eV": 1.42, "kind": "shallow acceptor"}]}, "ground_state": {"method": "r²SCAN", "program": "our DFT code", "energy_above_hull_meV_per_atom": 0, "magnetic_order": "none"}, "notes_on_the_results": {"notes": ["Charges from +1 to −1 were calculated, in a supercell of 80 atoms whose images lie 10.6 Å apart. There, at one mean-value k-point, away from Γ, VASP relaxed ten defect structures with PBEsol, and then, with r²SCAN, the best at each charge that the defect held. A relaxation stops, often at its first step in the second functional, once it is predicted to gain under 4 meV more in the first or 8 meV in the second, and that gain is counted. One that runs out of steps may have up to 50 meV left. The size correction (after Kumagai and Oba) uses a static permittivity of 43 to 65 by axis. Of three sites it is on the one that is lowest at a charge of −1, by 0.04 and 0.09 eV in PBEsol. Its other charges were started only there, and on another site its levels may differ.", "VASP then ran HSE06 on two of the defect's structures and on the perfect cell, with the atoms held. Those are the states that were stable in r²SCAN or might become so, and the hybrid hasn't tested any other charge. The valence-band top is the perfect cell's highest level, moved by r²SCAN's step from its k-point to the true top, and the gap of 1.4 eV is HSE06's by our DFT code. These values leave out spin–orbit coupling, which narrows the ground state's gap by 0.09 eV.", "As the Fermi level rises through the gap, the defect's charge goes from 0 to −1. (0/−1) is shallow: no deeper state of its hole was found, and a hydrogen-like model with a calculated band mass of 0.33 free-electron masses binds it by under 0.01 eV. No positive state was found to be stable in the gap.", "Counting from the valence-band top, the study from r²SCAN's energies, in the same gap, has (0/−1) shallow, under 0.01 eV from the valence-band top by a hydrogen-like model.", "At a charge of −1, it has 5 Os at 2.42 to 2.77 Å and 4 Si at 2.61 to 2.79 Å, where Si had 5 Os at 2.37 to 2.78 Å and 4 Si at 2.63 to 2.81 Å.", "In HSE06 some of the charge is in a band at a charge of 0, so that state is left out.", "These further numbers aren't settled. A state at a charge of 0 isn't counted, since some of the charge is in a band. If it is counted, then by HSE06's own states, at 0 and −1, (0/−1) lies 0.00 eV above the valence-band top. The energy of so spread a hole depends on the cell. At its one k-point, the perfect crystal's highest filled level lies 0.22 eV below the valence-band top, and the hole gains up to 0.12 eV by exchange with itself.", "The remaining notes are on the crystal's structure and ground state.", "Learned potentials relaxed some other structures of this formula and put them higher, and DFT didn't calculate them, so one may still be lower."], "on_the_method": {"known_error": "Only two deep acceptors' levels were checked, which were 0.06 and 0.13 eV deeper than measured."}}, "run_times": {"this_property": ["Our DFT code, r²SCAN single point (40 atoms, 16 k-points): 29 s on 4 vCPUs (Intel Xeon).", "Our DFT code, HSE06 single point with band energies (40 atoms, 45 k-points, bands at 2 k-points): 3.7 min on 32 vCPUs (AMD EPYC).", "Our DFT code, r²SCAN single point with band energies (40 atoms, 32 k-points, bands at 4 k-points): 13 s on 16 vCPUs (Intel Xeon).", "Our DFT code, r²SCAN DFPT Γ-point phonons, permittivity and Born charges with their ground state (40 atoms, 54 k-points, 200-point k-mesh for the density and further k-points of its own for the field's response): 5.1 min on 16 vCPUs (AMD EPYC).", "pydefect, finite-size charge corrections, 10 runs: 2 to 3 s each on 4 vCPUs, summing to 21 s.", "Its runs, timed or not, include those on the perfect crystal, and the semilocal search for the defect's structures."]}}